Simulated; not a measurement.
{"formula": "Tl2NpBr2Cl4", "space_group": "C2/m", "property": "relaxed structure and formation energy", "method": {"name": "r²SCAN+rVV10", "program": "dft", "known_error": "On compounds of Pa to Cm in our tests, with or without rVV10, it missed over 50 measured formation enthalpies by 0.07 to 0.08 eV per atom and 147 volumes by 2.2% on average."}, "notes": ["A learned potential took the relaxation's first steps, and DFT finished it. No distortion of lower symmetry was looked for, except any that an order of spins or orbitals brings, so the crystal may be unstable against one.", "The values with spin–orbit coupling rest on a further run, with no atom moved and the spins started along c. All the others leave it out. With Pa to Cm we haven't tested the coupling's effect on the formation energy against measurement, and it can differ much between functionals and between programs.", "The hull is built from a list of measured and predicted phases of these elements, in the same method. Most of those were relaxed by a learned potential and then loosely by DFT, which in a few left the potential's cell as it was.", "In our tests the cohesive energies of Th to Cm missed by up to 1 eV per atom.", "Without spin–orbit coupling, which lowers free atoms of Tl, Pb, Bi and Po, the cohesive energy is too high.", "Our list of phases has no other structure of this formula, so none was compared.", "A partly filled 5f shell has several states in r²SCAN, and a calculation can end in one that is up to 0.1 eV per atom above the lowest, with another gap and another ranking of the magnetic orders.", "The moments on neptunium are the spins alone, without the orbital moment, which opposes the spin and is usually as large or larger. The real moments on neptunium, and their order, may be quite different, or they may vanish.", "Neptunium has no stable isotope, so this crystal is radioactive.", "Its gap is called direct or indirect in the zone of the magnetic cell, which is twice as large as the crystal's primitive cell and folds its bands. r²SCAN puts the filled 5f levels of neptunium too high and the empty ones too low, so the real gap may be much wider than r²SCAN's, as it was by 1.5 to 2 eV in our tests of three dioxides.", "With spin–orbit coupling a gap in r²SCAN+rVV10 is usually too narrow, so it needn't be nearer the real one than the gap without.", "r²SCAN+rVV10 can choose the wrong magnetic order, or give one to a crystal that really has none."], "caution": "Some of these results are doubtful; see the notes after them.", "structure": {"cell": {"a": 13.03, "b": 7.134, "c": 7.344, "beta": 125.58}, "sites": [["Tl", "4i", 0.2409, 0, 0.7703], ["Np", "2a", 0, 0, 0], ["Br", "4i", 0.2564, 0, 0.3332], ["Cl", "8j", 0.0378, 0.2527, 0.7907]], "relaxed_in": "r²SCAN+rVV10", "before_relaxation": {"source": "a calculated one from the Alexandria database", "space_group": "C2/m", "cell": {"a": 13.308, "b": 7.409, "c": 7.662, "beta": 117.64}, "sites": [["Tl", "4i", 0.2584, 0, 0.788], ["Np", "2a", 0, 0, 0], ["Br", "4i", 0.2171, 0, 0.3192], ["Cl", "8j", 0.0677, 0.2461, 0.8342]]}}, "values": {"formation_energy_eV_per_atom": -1.663, "energy_above_hull_meV_per_atom": 5, "cohesive_energy_eV_per_atom": 3.64, "band_gap_eV": 1.72, "gap_is_direct": false, "least_direct_gap_eV": 1.77, "density_g_per_cm3": 5.67, "volume_Å3_per_atom": 30.84, "magnetic_order": "antiferromagnetic", "kind_of_order_is_decided_in_this_method": true, "net_moment_μB_per_formula_unit": 0.0, "formation_energy_with_spin_orbit_eV_per_atom": -1.618, "band_gap_with_spin_orbit_eV": 1.59, "dimensions_of_bonding": 3, "is_polar": false, "nearest_neighbours_Å": {"Np–Cl": 2.6, "Np–Br": 2.76, "Tl–Cl": 3.28}, "neighbours": {"Tl": "4 Cl (2 at 3.28 and 2 at 3.32 Å) and 1 Br at 3.33 Å [2 more Br at 3.65 Å]", "Np": "4 Cl at 2.60 Å and 2 Br at 2.76 Å [NpCl₄Br₂ octahedron]", "Br": "1 Np at 2.76 Å and 1 Tl at 3.33 Å", "Cl": "1 Np at 2.60 Å and 2 Tl at 3.28 and 3.32 Å"}, "lowest_mixture_of_other_formulas": [{"formula": "Tl2NpCl6", "space_group": "P2_1/c", "share_of_atoms": 0.667, "formation_energy_eV_per_atom": -1.813, "structure_is_from": "Alexandria"}, {"formula": "Tl2NpBr6", "space_group": "P2_1/c", "share_of_atoms": 0.333, "formation_energy_eV_per_atom": -1.379, "structure_is_from": "Alexandria"}], "energy_above_that_mixture_meV_per_atom": 5}, "notes_on_the_results": {"notes": ["The crystal's relaxation moved far from the starting structure.", "Through its 1 Br and 4 Cl, Tl shares edges with 2 Tl and 1 Np, and corners with 3 Np. Through its 2 Br and 4 Cl, Np shares edges with 2 Tl, and corners with 6 Tl.", "The formation energy is relative to hcp Tl, α-Np, solid Br₂ and Cl₂ molecules."]}, "run_times": {"relaxation_and_ground_state": ["The learned potential PET-OMat, first guess at the structure, which DFT may not use (9 atoms): 10 s on 4 vCPUs (AMD EPYC).", "r²SCAN+rVV10 single point, 5 runs (9 atoms): from 53 s (36 k-points, light settings) to 1.9 min (30 k-points, spin-polarised) on 4 vCPUs (Intel Xeon), summing to 7.2 min.", "r²SCAN+rVV10 single point, 11 runs (spin-polarised, light settings): from 10 s (9 atoms, 96 k-points) to 2.4 min (18 atoms, 18 k-points) on 16 vCPUs, summing to 8.4 min.", "r²SCAN+rVV10 relaxation, 5 runs (spin-polarised): from 2.5 min (9 atoms, 36 k-points, 11 steps) to 5.7 min (18 atoms, 18 k-points, 10 steps) on 16 vCPUs, summing to 18 min.", "r²SCAN+rVV10 single point with band energies, 3 runs (18 atoms, spin-polarised): from 2.1 min (12 k-points, bands at 12 k-points) to 4.1 min (75 k-points, bands at 89 k-points) on 16 vCPUs (Intel Xeon), summing to 9.4 min.", "r²SCAN+rVV10+SOC single point with band energies, 2 runs (18 atoms, 12 k-points): 3.1 min (bands at 12 k-points) and 39 min (with a search for the band edges over many further k-points) on 16 vCPUs.", "Together these used 21 vCPU-hours."]}}